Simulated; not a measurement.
{"formula": "Ta2NbWB4", "space_group": "Amm2", "property": "Bader charges", "method": {"name": "r²SCAN, with Bader's analysis of the density", "program": "our DFT code", "known_error": "In our tests on over 100 crystals, our DFT code's and VASP's mean charges of an element differed by 0.01 e in the median, and by about 0.3 e at most, in perchlorates, where our DFT code's match a calculation with all the electrons."}, "notes": ["Sites are numbered by element in the order of the structure's list, and are given only where an element's atoms differ by 0.05 e or more.", "A Bader charge is not an oxidation state: in a salt it's usually smaller, and in an alloy it also counts how the atoms share the space.", "Our own script averages the atoms' charges, and gives any maximum of the density on a bond between two like atoms of a non-metal or metalloid to those atoms.", "Electrons between the atoms, as in an electride, count as an atom's unless the density has a maximum there.", "The values leave out spin–orbit coupling."], "structure": {"cell": {"a": 6.282, "b": 3.255, "c": 8.623}, "sites": [["Ta", "4c", 0.2522, 0, 0], ["Nb", "2a", 0, 0, 0.2916], ["W", "2b", 0.5, 0, 0.2902], ["B", "2a", 0, 0, 0.5862], ["B", "2b", 0.5, 0, 0.5863], ["B", "4c", 0.2525, 0, 0.7067]], "relaxed_in": "r²SCAN", "starting_structure": "a calculated one, made by putting other elements into a structure from the Materials Project or the Crystallography Open Database and relaxing it with the learned potential PET-OMat"}, "values": {"mean_charges_e": {"Ta": 1.25, "Nb": 1.1, "W": 0.53, "B": -1.03}, "charges_of_unlike_sites_e": {"B1": -1.12, "B2": -1.02, "B3": -1.0}, "mean_basin_volumes_Å3": {"Ta": 12.4, "Nb": 12.3, "W": 14.4, "B": 9.1}}, "ground_state": {"method": "r²SCAN", "program": "our DFT code", "energy_above_hull_meV_per_atom": 0, "magnetic_order": "none"}, "run_times": {"this_property": ["Our DFT code, r²SCAN single point with Bader charges (8 atoms, 1,024 k-points): 32 s on 4 vCPUs (AMD EPYC)."]}}